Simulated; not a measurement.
{"formula": "TiOsP", "space_group": "P-62m", "property": "Mössbauer parameters", "of": {"nucleus": "189Os"}, "method": {"name": "r²SCAN", "program": "dft", "known_error": "These runs use's own PAW data, which differ from the ground state's."}, "notes": ["The parameters are for atoms at rest. Velocities are for the γ ray of 36.2 keV. The coupling is eQVzz, for the ground level's tabulated quadrupole moment Q of +860 mb (Stone, IAEA, INDC(NDS)-0833, 2021).", "The isomer shift is against a source of ¹⁸⁹Ir, from the density at the nucleus by a straight line that is fitted to the measured shifts of 5 sites. So few sites, none of them in an alloy, make the known error itself unsure, and three of them are complex ions, which we calculated in salts of our own choice. We haven't compared this nucleus's calculated couplings with measured ones.", "Spin–orbit coupling is left out, which can move the gradients at and beside Os. In our tests it moved some heavy elements' by next to nothing, and Bi's in Bi₂Se₃ by over half.", "The remaining notes are on the crystal's structure and ground state.", "A real form can lie above another if it is made at high pressure or temperature. DFT can also misrank two forms, as r²SCAN puts rutile above anatase, and hcp Co above bcc."], "caution": "The crystal's structure or ground state is in some doubt; see the notes after the results.", "structure": {"cell": {"a": 6.231, "c": 3.702}, "sites": [["Ti", "3f", 0.417, 0, 0], ["Os", "3g", 0.7473, 0, 0.5], ["P", "1a", 0, 0, 0], ["P", "2d", "1/3", "2/3", 0.5]], "relaxed_in": "r²SCAN", "starting_structure": "a calculated one from the Materials Project"}, "values": {"sites": {"Os": {"isomer_shift_mm_per_s": 0.25, "quadrupole_coupling_mm_per_s": 2.26, "Vzz_1e21_V_per_m2": 3.17, "asymmetry": 0.34, "Vzz_axis": "along c"}}}, "ground_state": {"method": "r²SCAN", "program": "dft", "energy_above_hull_meV_per_atom": 19, "magnetic_order": "none"}, "notes_on_the_results": {"notes": ["By Löwdin's projections in the DFT code, Os's d orbitals hold 7.24 electrons, and dxy + dx²−y² − (dxz + dyz)/2 − dz² is −0.20, with z along the axis of Vzz. These counts move charge from anions to cations, so they compare only between sites with like neighbours, and to about 0.03 electron. A positive imbalance makes Vzz more positive, but uneven p orbitals, which aren't counted, often outweigh it.", "The remaining notes are on the crystal's structure and ground state.", "The crystal lies 19 meV per atom above another structure of this formula, one built by analogy with a form of TiFeP, in space group Pnma."]}, "run_times": {"this_property": ["r²SCAN single point with electric field gradients (9 atoms, 3,718 k-points): 2.2 min on 4 vCPUs (Intel Xeon).", "r²SCAN single point with electric field gradients on a coarser k-mesh as a check (9 atoms, 1,700 k-points): 40 s on 4 vCPUs (Intel Xeon).", "r²SCAN single point (9 atoms, 832 k-points): 32 s on 4 vCPUs (AMD EPYC).", "Together these used 14 vCPU-minutes."]}}